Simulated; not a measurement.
{"series": "Ions by the loss of I from InBr₃₋ₙIₙ, in the gas", "what_changes": "the number of Br ligands that I replaces, n", "about": "These values are gathered from the members' own records, and the series may have further members that aren't given here. A pair of members is compared in the methods that have both. The methods disagree on it if two put it in opposite orders, each by more than any stated margin, and it's otherwise too close to tell if one is within that margin. Signs are counted likewise. A percentage is null where the mean size is within the margin. Agreement between methods doesn't show that they're right.", "quantities": [{"quantity": "the threshold at 0 K of dissociative attachment, with the electron on what is lost, in eV", "methods_and_checks": ["A threshold is the least energy that an electron has to bring for the parts at rest, with no barrier or resonance calculated, and a negative one means that the step gives out energy. Single points in PySCF, in a triple-zeta basis with diffuse functions (quadruple zeta for CCSD(T)), on ωB97X-D3(BJ) structures, with a shared spin–orbit shift and, unless the value is vertical, zero-point energy. A member may never have been made. Each ion has the lowest form that any start reached. Other isomers weren't searched for, and may lie lower. Thresholds of attachment aren't checked against measurements."], "members": [{"member": "e⁻ + InBr2I → InBr2 + I⁻", "ωB97M-V": -0.4, "PBE0-D3(BJ)": -0.4, "r²SCAN-D4": -0.48, "B2GP-PLYP-D3(BJ)": -0.31, "CCSD(T)": -0.37}, {"member": "e⁻ + InI3 → InI2 + I⁻", "ωB97M-V": -0.43, "PBE0-D3(BJ)": -0.43, "r²SCAN-D4": -0.51, "B2GP-PLYP-D3(BJ)": -0.35, "CCSD(T)": -0.41}], "agreement": {"margin": 0.05, "all methods": {"on_each_member's_sign": {"agree": 2, "disagree": 0}, "on_each_pair's_order": {"agree": 0, "disagree": 0, "too_close_to_tell": 1}}, "PBE0-D3(BJ) against ωB97M-V": {"on_each_member's_sign": {"agree": 2, "disagree": 0}, "on_each_pair's_order": {"agree": 0, "disagree": 0, "too_close_to_tell": 1}, "mean_difference": 0.0, "mean_absolute_difference_as_percent_of_the_mean_size": 0.0, "mean_absolute_difference_in_changes_between_members_as_percent_of_their_mean_size": null}, "r²SCAN-D4 against ωB97M-V": {"on_each_member's_sign": {"agree": 2, "disagree": 0}, "on_each_pair's_order": {"agree": 0, "disagree": 0, "too_close_to_tell": 1}, "mean_difference": -0.08, "mean_absolute_difference_as_percent_of_the_mean_size": 19.3, "mean_absolute_difference_in_changes_between_members_as_percent_of_their_mean_size": null}, "B2GP-PLYP-D3(BJ) against ωB97M-V": {"on_each_member's_sign": {"agree": 2, "disagree": 0}, "on_each_pair's_order": {"agree": 0, "disagree": 0, "too_close_to_tell": 1}, "mean_difference": 0.085, "mean_absolute_difference_as_percent_of_the_mean_size": 20.5, "mean_absolute_difference_in_changes_between_members_as_percent_of_their_mean_size": null}, "CCSD(T) against ωB97M-V": {"on_each_member's_sign": {"agree": 2, "disagree": 0}, "on_each_pair's_order": {"agree": 0, "disagree": 0, "too_close_to_tell": 1}, "mean_difference": 0.025, "mean_absolute_difference_as_percent_of_the_mean_size": 6.0, "mean_absolute_difference_in_changes_between_members_as_percent_of_their_mean_size": null}}}, {"quantity": "the threshold at 0 K of dissociative ionisation, in eV", "methods_and_checks": ["A threshold is the least energy that an electron has to bring for the parts at rest, with no barrier or resonance calculated, and a negative one means that the step gives out energy. Single points in PySCF, in a triple-zeta basis with diffuse functions (quadruple zeta for CCSD(T)), on ωB97X-D3(BJ) structures, with a shared spin–orbit shift and, unless the value is vertical, zero-point energy. A member may never have been made. Each ion has the lowest form that any start reached. Other isomers weren't searched for, and may lie lower. The check that follows covers only the members that are marked as within it. On 16 measured thresholds of dissociative ionisation (of halomethanes, three hydrides and three carbonyls), ωB97M-V is off by a mean of 0.25 eV (2.1%), which passes the limit of 3% that was set beforehand, as do its trends."], "members": [{"member": "e⁻ + InBr2I → InBr2⁺ + I + 2 e⁻", "ωB97M-V": 10.32, "PBE0-D3(BJ)": 10.4, "r²SCAN-D4": 10.45, "B2GP-PLYP-D3(BJ)": 10.41, "CCSD(T)": 10.38}, {"member": "e⁻ + InI3 → InI2⁺ + I + 2 e⁻", "ωB97M-V": 9.89, "PBE0-D3(BJ)": 9.95, "r²SCAN-D4": 9.98, "B2GP-PLYP-D3(BJ)": 9.9, "CCSD(T)": 9.9}], "agreement": {"margin": 0.05, "all methods": {"on_each_member's_sign": {"agree": 2, "disagree": 0}, "on_each_pair's_order": {"agree": 1, "disagree": 0}}, "PBE0-D3(BJ) against ωB97M-V": {"on_each_member's_sign": {"agree": 2, "disagree": 0}, "on_each_pair's_order": {"agree": 1, "disagree": 0}, "mean_difference": 0.07, "mean_absolute_difference_as_percent_of_the_mean_size": 0.7, "mean_absolute_difference_in_changes_between_members_as_percent_of_their_mean_size": 4.7}, "r²SCAN-D4 against ωB97M-V": {"on_each_member's_sign": {"agree": 2, "disagree": 0}, "on_each_pair's_order": {"agree": 1, "disagree": 0}, "mean_difference": 0.11, "mean_absolute_difference_as_percent_of_the_mean_size": 1.1, "mean_absolute_difference_in_changes_between_members_as_percent_of_their_mean_size": 9.3}, "B2GP-PLYP-D3(BJ) against ωB97M-V": {"on_each_member's_sign": {"agree": 2, "disagree": 0}, "on_each_pair's_order": {"agree": 1, "disagree": 0}, "mean_difference": 0.05, "mean_absolute_difference_as_percent_of_the_mean_size": 0.5, "mean_absolute_difference_in_changes_between_members_as_percent_of_their_mean_size": 18.6}, "CCSD(T) against ωB97M-V": {"on_each_member's_sign": {"agree": 2, "disagree": 0}, "on_each_pair's_order": {"agree": 1, "disagree": 0}, "mean_difference": 0.035, "mean_absolute_difference_as_percent_of_the_mean_size": 0.3, "mean_absolute_difference_in_changes_between_members_as_percent_of_their_mean_size": 11.6}}}, {"quantity": "the threshold at 0 K of dissociative attachment, with the electron on what remains, in eV", "methods_and_checks": ["A threshold is the least energy that an electron has to bring for the parts at rest, with no barrier or resonance calculated, and a negative one means that the step gives out energy. Single points in PySCF, in a triple-zeta basis with diffuse functions (quadruple zeta for CCSD(T)), on ωB97X-D3(BJ) structures, with a shared spin–orbit shift and, unless the value is vertical, zero-point energy. A member may never have been made. Each ion has the lowest form that any start reached. Other isomers weren't searched for, and may lie lower. Thresholds of attachment aren't checked against measurements."], "members": [{"member": "e⁻ + InBr2I → InBr2⁻ + I", "ωB97M-V": -0.78, "PBE0-D3(BJ)": -0.64, "r²SCAN-D4": -0.67, "B2GP-PLYP-D3(BJ)": -0.72, "CCSD(T)": -0.8}, {"member": "e⁻ + InI3 → InI2⁻ + I", "ωB97M-V": -0.79, "PBE0-D3(BJ)": -0.65, "r²SCAN-D4": -0.68, "B2GP-PLYP-D3(BJ)": -0.7, "CCSD(T)": -0.79}], "agreement": {"margin": 0.05, "all methods": {"on_each_member's_sign": {"agree": 2, "disagree": 0}, "on_each_pair's_order": {"agree": 0, "disagree": 0, "too_close_to_tell": 1}}, "PBE0-D3(BJ) against ωB97M-V": {"on_each_member's_sign": {"agree": 2, "disagree": 0}, "on_each_pair's_order": {"agree": 0, "disagree": 0, "too_close_to_tell": 1}, "mean_difference": 0.14, "mean_absolute_difference_as_percent_of_the_mean_size": 17.8, "mean_absolute_difference_in_changes_between_members_as_percent_of_their_mean_size": null}, "r²SCAN-D4 against ωB97M-V": {"on_each_member's_sign": {"agree": 2, "disagree": 0}, "on_each_pair's_order": {"agree": 0, "disagree": 0, "too_close_to_tell": 1}, "mean_difference": 0.11, "mean_absolute_difference_as_percent_of_the_mean_size": 14.0, "mean_absolute_difference_in_changes_between_members_as_percent_of_their_mean_size": null}, "B2GP-PLYP-D3(BJ) against ωB97M-V": {"on_each_member's_sign": {"agree": 2, "disagree": 0}, "on_each_pair's_order": {"agree": 0, "disagree": 0, "too_close_to_tell": 1}, "mean_difference": 0.075, "mean_absolute_difference_as_percent_of_the_mean_size": 9.6, "mean_absolute_difference_in_changes_between_members_as_percent_of_their_mean_size": null}, "CCSD(T) against ωB97M-V": {"on_each_member's_sign": {"agree": 2, "disagree": 0}, "on_each_pair's_order": {"agree": 0, "disagree": 0, "too_close_to_tell": 1}, "mean_difference": -0.01, "mean_absolute_difference_as_percent_of_the_mean_size": 1.3, "mean_absolute_difference_in_changes_between_members_as_percent_of_their_mean_size": null}}}]}